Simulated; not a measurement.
{"formula": "Sc2Se3", "space_group": "Fddd", "property": "effective masses", "method": {"name": "r²SCAN without spin–orbit coupling or phonons, as the bare bands' conductivity masses, averaged over each edge's carriers at 300 K", "program": "The DFT code and BoltzTraP2 26.3.1", "known_error": "In our tests against HSE06 with spin–orbit coupling, r²SCAN's mean masses were 8% off for the electrons of 12 semiconductors and 13% off for the holes of nine, which were mostly too light."}, "notes": ["A carrier's mass is the harmonic mean over directions.", "The distance to the next band is the least at one k-point, among the states within 0.1 eV of the edge.", "Coordinates of k are in the reciprocal axes of the conventional cell."], "values": {"electron_mass_mₑ": 0.48, "electron_masses_by_direction_mₑ": {"along b": 0.43, "along a": 0.48, "along c": 0.55}, "electron_density_of_states_mass_mₑ": 1.2, "effective_density_of_conduction_states_at_300_K_per_cm3": 3.1e+19, "conduction_bottom_at": "zone-boundary point k = (0, 1, 0)", "distance_to_the_next_conduction_band_eV": 0.0, "hole_mass_mₑ": 0.57, "hole_masses_by_direction_mₑ": {"along b": 0.55, "along a": 0.58, "along c": 0.58}, "hole_density_of_states_mass_mₑ": 1.1, "effective_density_of_valence_states_at_300_K_per_cm3": 2.8e+19, "valence_top_at": "Γ", "distance_to_the_next_valence_band_eV": 0.0}, "structure": {"origin_choice": 2, "cell": {"a": 7.724, "b": 10.882, "c": 23.079}, "sites": [["Sc", "16g", 0.125, 0.125, 0.042], ["Sc", "16g", 0.125, 0.125, 0.3762], ["Se", "16e", 0.3703, 0.125, 0.125], ["Se", "32h", 0.1199, 0.3722, 0.2066]], "relaxed_in": "r²SCAN", "starting_structure": "a calculated one from the Materials Project"}, "ground_state": {"method": "r²SCAN", "program": "dft", "energy_above_hull_meV_per_atom": 0, "magnetic_order": "none"}, "notes_on_the_results": {"notes": ["Two bands meet at the conduction bottom.", "Three bands meet at the valence top.", "The remaining notes are on the crystal's structure and ground state.", "At its size, the gap in r²SCAN is typically 20 to 40% too narrow, by our tests, and can be under half the real one."]}, "run_times": {"this_property": ["r²SCAN single point with band energies, 6 runs (20 atoms, 48 k-points): from 23 s (bands at 30 k-points) to 1.8 min (bands at 320 k-points) on 16 vCPUs, summing to 7.5 min.", "BoltzTraP2, band interpolation and Boltzmann transport (20 atoms, 8 bands, 674 irreducible k-points): 13 s on 4 vCPUs (AMD EPYC).", "Together these used 2.0 vCPU-hours."]}}